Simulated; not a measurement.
{"formula": "Hf2TiNiIr2Al3", "space_group": "Amm2", "property": "electric field gradients and quadrupole couplings", "method": {"name": "r²SCAN", "program": "our DFT code", "known_error": "These runs use's own PAW data, which differ from the ground state's."}, "notes": ["The gradients are for atoms at rest. Vzz is the tensor's principal value of largest size. A coupling is the size of eQVzz/h, for the isotope's tabulated quadrupole moment Q (Stone, IAEA, INDC(NDS)-0833, 2021). A site's number counts its element's sites in the structure's order.", "Spin–orbit coupling is left out, which can move the gradients at and beside Hf and Ir. In our tests it moved some heavy elements' by next to nothing, and Bi's in Bi₂Se₃ by over half."], "caution": "Some of these results are doubtful; see the notes after them.", "structure": {"cell": {"a": 3.164, "b": 12.467, "c": 7.242}, "sites": [["Hf", "4d", 0, 0.1976, 0], ["Ti", "2a", 0, 0, 0.4101], ["Ni", "2a", 0, 0, 0.8054], ["Ir", "4e", 0.5, 0.1623, 0.3062], ["Al", "2b", 0.5, 0, 0.0653], ["Al", "4e", 0.5, 0.1251, 0.6711]], "relaxed_in": "r²SCAN", "starting_structure": "a calculated one from the Open Quantum Materials Database"}, "values": {"sites": {"Hf": {"Vzz_1e21_V_per_m2": 18.2, "asymmetry": 0.28, "isotope": "177Hf", "quadrupole_coupling_size_MHz": 1485, "highest_NQR_line_MHz": 316}, "Ti": {"Vzz_1e21_V_per_m2": 3.76, "asymmetry": 0.26, "isotope": "49Ti", "quadrupole_coupling_size_MHz": 22.4, "highest_NQR_line_MHz": 4.78}, "Ni": {"Vzz_1e21_V_per_m2": 3.24, "asymmetry": 0.07, "isotope": "61Ni", "quadrupole_coupling_size_MHz": 12.7, "highest_NQR_line_MHz": 6.35}, "Ir": {"Vzz_1e21_V_per_m2": 40.3, "asymmetry": 0.2, "Vzz_axis": "along a", "isotope": "191Ir", "quadrupole_coupling_size_MHz": 795, "highest_NQR_line_MHz": 400}, "Al1": {"Vzz_1e21_V_per_m2": 1.66, "asymmetry": 0.64, "isotope": "27Al", "quadrupole_coupling_size_MHz": 5.88, "highest_NQR_line_MHz": 1.65}, "Al2": {"Vzz_1e21_V_per_m2": 1.13, "asymmetry": 0.95, "isotope": "27Al", "quadrupole_coupling_size_MHz": 4.0, "highest_NQR_line_MHz": 1.07}}}, "ground_state": {"method": "r²SCAN", "program": "our DFT code", "energy_above_hull_meV_per_atom": 21, "magnetic_order": "none"}, "notes_on_the_results": {"notes": ["By Löwdin's projections in our DFT code, Ir's d orbitals hold 7.97 electrons, and dxy + dx²−y² − (dxz + dyz)/2 − dz² is +0.11, with z along the axis of Vzz. These counts move charge from anions to cations, so they compare only between sites with like neighbours, and to about 0.03 electron. A positive imbalance makes Vzz more positive, but uneven p orbitals, which aren't counted, often outweigh it.", "The gradient at Ir is less sure than the known error says.", "The gradient at Ni is less sure than the known error says. In our repeats of gradients over 0.3 × 10²¹ V/m² that passed our other checks, our DFT code's and VASP's sizes differed by over a quarter at 17 of 48 sites of Ni, against 4% of the sites of most other elements.", "At Hf, Ti, Ni, Al1 and Al2, a coarser mesh of k-points may change the gradient by up to a quarter, or by 0.04 × 10²¹ V/m² where it is small.", "Where the asymmetry is near 1, Vzz's sign and axis say little."]}, "run_times": {"this_property": ["Our DFT code, r²SCAN single point with electric field gradients (9 atoms, 2,880 k-points): 2.8 min on 4 vCPUs (Intel Xeon).", "Our DFT code, r²SCAN single point with electric field gradients on a coarser k-mesh as a check (9 atoms, 1,344 k-points): 2.5 min on 4 vCPUs (Intel Xeon).", "Our DFT code, r²SCAN single point (9 atoms, 600 k-points): 55 s on 4 vCPUs (AMD EPYC).", "Together these used 25 vCPU-minutes."]}}